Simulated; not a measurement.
{"formula": "Ra2LuPoO6", "space_group": "Fm-3m", "property": "optical response and colour of a metal", "method": {"name": "r²SCAN", "program": "dft", "known_error": "In our tests on 21 metals, its reflectance near 633 nm missed the measured one by 4 percentage points in the median, but by 19 to 28 in copper, TiN and AuAl₂, and in an earlier test by 38 in VN."}, "notes": ["The spectrum is that of independent particles, without local fields or spin–orbit coupling. The free electrons' damping isn't calculated, but taken as 0.1 eV. The transitions between bands are smeared by 0.1 eV, and their lifetimes, which would smooth peaks and dips, are left out.", "A reflectance is a flat surface's at normal incidence, and the colour is that of its mirror reflection in daylight. They and ε are means over polarisations. The film is free-standing and has that mean ε, and the sunlight is AM1.5G. The sphere is far smaller than the wavelength, and a value for a range is a mean over photon energy. The dip is the lowest clear local minimum from 390 to 750 nm, and its place is only rough.", "The lowest plasmon is taken as the first energy at which ε₁ rises through zero with an ε₂ under 2, or under 5 if that zero is sharp. The strongest peak of energy loss can lie far higher.", "The remaining notes are on the crystal's structure and ground state.", "Nearly all the compounds of Po and Ra from which the hull is built are copies of like elements' compounds, so a missing competing phase is likelier than usual."], "structure": {"cell": {"a": 8.694}, "sites": [["Ra", "8c", 0.25, 0.25, 0.25], ["Lu", "4a", 0, 0, 0], ["Po", "4b", 0.5, 0.5, 0.5], ["O", "24e", 0.2518, 0, 0]], "relaxed_in": "r²SCAN", "starting_structure": "a guess, made by putting other elements into another crystal's structure, with its cell estimated from like compounds, by learned potentials and a fit to DFT's volumes"}, "values": {"unscreened_plasma_energy_of_free_electrons_eV": 2.4, "lowest_plasmon_eV": 1.04, "interband_onset_eV": 1.7, "width_of_clear_window_above_plasmon_eV": 0.66, "reflectance_percent": {"450 nm": 9, "550 nm": 14, "633 nm": 17, "650 nm": 17}, "permittivity_at_633_nm": {"ε1": 4.1, "ε2": 2.9}, "dip_in_reflectance": {"wavelength_nm": 490, "reflectance_percent": 5}, "interband_ε2": {"0.5 eV": 0.0, "0.75 eV": 0.0, "1 eV": 0.0, "1.25 eV": 0.0, "1.5 eV": 0.05, "2 eV": 2.8, "3 eV": 0.48, "5 eV": 0.74}, "colour_CIELAB": {"L*": 43, "a*": 6, "b*": 16, "C*": 17}, "sunlight_absorbed_by_an_opaque_piece_percent": 79, "daylight_through_a_10_nm_film_percent": 77, "absorption_of_a_small_sphere_in_water_um2_per_um3": {"400 to 700 nm": 7.6, "700 to 1350 nm": 2.8}, "mean_interband_ε2_from_800_to_2500_nm": 0.01}, "ground_state": {"method": "r²SCAN", "program": "dft", "energy_above_hull_meV_per_atom": 0, "magnetic_order": "none"}, "notes_on_the_results": {"notes": ["With the transitions between bands, the lowest plasmon lies at 1.04 eV, where the mean ε₁ rises through zero and ε₂, with the free electrons' part, is 0.51.", "Up to 8 eV, the mean ε₂ of the transitions between bands has local peaks of 2.8 at 2.1 eV, 0.57 at 3.6 eV and 5.5 at 5.9 eV. It first reaches 1 at 1.70 eV. It stays under 1 from the plasmon up to 1.70 eV, which is a clear window of 0.66 eV.", "Between 0.5 and 5 eV, a small sphere of it in water absorbs with its most prominent peak at 0.82 eV, where its cross-section for each volume is 82 μm² per μm³ and ε is −3.3 + 1.0i. The sphere's plasmon needs ε₁ near −3.5 and a small ε₂.", "The remaining notes are on the crystal's structure and ground state.", "The crystal's relaxation began in space group R-3 with 10 atoms in the primitive cell, and ended within 0.03 Å of the higher symmetry of space group Fm-3m."]}, "run_times": {"this_property": ["r²SCAN single point with independent-particle optics (10 atoms, 7×7×7 k-mesh, 65 empty bands, k·p interpolation between the k-points): 71 min on 4 vCPUs (Intel Xeon)."]}}